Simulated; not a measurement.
{"formula": "La3Pd2Au9", "space_group": "Immm", "property": "relaxed structure and formation energy", "method": {"name": "r²SCAN", "program": "dft", "known_error": "On alloys and other crystals with few anions or none in our tests, it missed measured formation enthalpies by 0.05 eV per atom and volumes by 1.5% on average. Its competing phases and elements may have used any of our builds. Put on one zero, their energies agreed within 0.13 meV per atom in nine of ten, but about one magnetic run in fifty ended in another state."}, "notes": ["A learned potential took the relaxation's first steps, and DFT finished it. No distortion of lower symmetry was looked for, except any that an order of spins or orbitals brings, so the crystal may be unstable against one.", "The values with spin–orbit coupling rest on a further run, with no atom moved. All the others leave it out.", "The hull is built from a list of measured and predicted phases of these elements, in the same method. Most of those were relaxed by a learned potential and then loosely by DFT, which in a few left the potential's cell as it was.", "In our tests the cohesive energies of 22 transition metals missed by 0.4 eV per atom on average, and a compound carries its elements' errors in proportion.", "The states at the Fermi level are averaged over about 0.1 eV.", "A label such as La1 counts that element's sites, in the structure's order.", "The formation energy is relative to double hcp La, fcc Pd (ferromagnetic in r²SCAN, unlike the real metal; the moments lower that metal by about 10 meV per Pd atom) and fcc Au.", "Our list of phases has no other structure of this formula, so none was compared."], "values": {"formation_energy_eV_per_atom": -0.697, "energy_above_hull_meV_per_atom": 43, "cohesive_energy_eV_per_atom": 4.33, "band_gap_eV": 0.0, "states_at_fermi_level_per_eV_per_atom": 0.33, "unenhanced_sommerfeld_coefficient_mJ_per_K2_per_mol_of_atoms": 0.79, "density_g_per_cm3": 13.33, "volume_Å3_per_atom": 21.37, "magnetic_order": "none", "formation_energy_with_spin_orbit_eV_per_atom": -0.706, "band_gap_with_spin_orbit_eV": 0.0, "states_at_fermi_level_with_spin_orbit_per_eV_per_atom": 0.34, "dimensions_of_bonding": 3, "is_polar": false, "nearest_neighbours_Å": {"Au–Au": 2.72, "Pd–Au": 2.84, "La–Pd": 3.04, "La–Au": 3.19}, "neighbours": {"La1": "12 Au (4 at 3.19 and 8 at 3.40 Å) and 2 La at 3.96 Å", "La2": "2 Pd at 3.04 Å, 14 Au at 3.26 to 3.65 Å and 1 La at 3.96 Å", "Pd": "8 Au (2 at 2.84 and 6 at 2.87 Å), 2 La at 3.04 Å and 1 Pd at 3.33 Å", "Au1": "4 Au at 2.75 Å, 4 Pd at 2.84 Å and 4 La at 3.44 Å", "Au2": "5 Au at 2.74 to 3.22 Å, 2 Pd at 2.87 Å and 4 La (1 at 3.19, 2 at 3.34 and 1 at 3.63 Å)", "Au3": "4 Au (1 at 2.72, 2 at 2.74 and 1 at 2.94 Å), 1 Pd at 2.87 Å and 5 La (2 at 3.26, 2 at 3.40 and 1 at 3.65 Å)"}, "lowest_mixture_of_other_formulas": [{"formula": "LaAu3", "space_group": "P2_1/m", "share_of_atoms": 0.571, "formation_energy_eV_per_atom": -0.774, "structure_is_from": "our own calculations"}, {"formula": "LaPd2Au3", "space_group": "Imm2", "share_of_atoms": 0.429, "formation_energy_eV_per_atom": -0.694, "structure_is_by_analogy": true}], "energy_above_that_mixture_meV_per_atom": 43}, "structure": {"cell": {"a": 4.607, "b": 9.97, "c": 13.026}, "sites": [["La", "2a", 0, 0, 0], ["La", "4i", 0, 0, 0.3043], ["Pd", "4h", 0, 0.1669, 0.5], ["Au", "2d", 0.5, 0, 0.5], ["Au", "8l", 0, 0.2766, 0.1234], ["Au", "8l", 0, 0.3636, 0.3389]], "relaxed_in": "r²SCAN", "before_relaxation": {"source": "a calculated one from the Alexandria database", "space_group": "Immm", "cell": {"a": 4.655, "b": 10.057, "c": 13.057}, "sites": [["La", "2a", 0, 0, 0], ["La", "4i", 0, 0, 0.3052], ["Pd", "4h", 0, 0.1672, 0.5], ["Au", "2d", 0.5, 0, 0.5], ["Au", "8l", 0, 0.2757, 0.1231], ["Au", "8l", 0, 0.3638, 0.3377]]}}, "notes_on_the_results": {"notes": ["No lower state came from starting with parallel or opposed spins."]}, "run_times": {"relaxation_and_ground_state": ["The learned potential PET-MAD, first guess at the structure, which DFT may not use (14 atoms): 11 s on 4 vCPUs (AMD EPYC).", "r²SCAN single point, 4 runs (14 atoms): from 20 s (144 k-points, light settings) to 24 s (45 k-points, spin-polarised) on 4 vCPUs (Intel Xeon), summing to 85 s.", "r²SCAN single point, 10 runs: from 13 s (14 atoms, 135 k-points, spin-polarised, light settings) to 58 s (28 atoms, 72 k-points, spin-polarised, light settings) on 16 vCPUs (Intel Xeon), summing to 5.2 min.", "r²SCAN relaxation, 2 runs (14 atoms, 5 steps): 20 s (135 k-points) and 23 s (288 k-points) on 16 vCPUs.", "r²SCAN single point with band energies (14 atoms, 160 k-points, bands at 148 k-points): 33 s on 16 vCPUs (Intel Xeon).", "r²SCAN single point with density of states (14 atoms, 81 k-points, 648-point k-mesh for the density of states): 22 s on 16 vCPUs (Intel Xeon).", "r²SCAN+SOC single point with density of states (14 atoms, 81 k-points, 648-point k-mesh for the density of states): 64 s on 16 vCPUs (Intel Xeon).", "Together these used 2.2 vCPU-hours."]}}